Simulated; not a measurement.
{"formula": "ScAlGe", "space_group": "Cmcm", "property": "plasma frequency and Fermi velocity", "method": {"name": "r²SCAN", "program": "The DFT code and BoltzTraP2 26.3.1", "known_error": "In our tests on 28 metals, its plasma frequencies missed the measured ones by 13% in the median and were mostly too high, most of all in the magnets Fe and FeSn, at 1.7 and 2.6 times the measured."}, "notes": ["BoltzTraP2 interpolated the bands from 333 irreducible k-points. The sums over the Fermi surface are at 300 K, without spin–orbit coupling. The plasma frequency is Drude's, unscreened. All electrons are taken to have one mean free path λ, which isn't calculated. Correlations that make electrons heavier are left out."], "structure": {"cell": {"a": 3.92, "b": 9.923, "c": 5.513}, "sites": [["Sc", "4c", 0, 0.3127, 0.25], ["Al", "4a", 0, 0, 0], ["Ge", "4c", 0, 0.6154, 0.25]], "relaxed_in": "r²SCAN", "starting_structure": "a calculated one from the Materials Project"}, "values": {"plasma_frequency_eV": 3.99, "rms_fermi_velocity_1e5_m_per_s": 5.85, "resistivity_times_mean_free_path_1e-16_ohm_m2": 20.0, "lowest_plasma_frequency_eV": 3.42, "highest_plasma_frequency_eV": 4.46, "resistivity_times_mean_free_path_along_best_axis_1e-16_ohm_m2": 14.8, "resistivity_times_mean_free_path_along_worst_axis_1e-16_ohm_m2": 25.3}, "ground_state": {"method": "r²SCAN", "program": "dft", "energy_above_hull_meV_per_atom": 0, "magnetic_order": "none"}, "notes_on_the_results": {"notes": ["The plasma frequency is 4.46 eV along a, 4.01 along c and 3.42 along b, with a root mean square of 3.99.", "The resistivity times λ is 14.8 × 10⁻¹⁶ Ω m² along a, 23.4 along c and 25.3 along b, with a harmonic mean of 20.0."]}, "run_times": {"this_property": ["r²SCAN single point with band energies (6 atoms, 400 k-points, bands at 120 k-points): 13 s on 4 vCPUs (Intel Xeon).", "r²SCAN single point with band energies, 2 runs (6 atoms, 400 k-points): 6 s (bands at 333 k-points) and 9 s (bands at 320 k-points) on 16 vCPUs (AMD EPYC).", "BoltzTraP2, band interpolation and Boltzmann transport, 2 runs (6 atoms, 4 bands): 3 s (120 irreducible k-points) and 5 s (333 irreducible k-points) on 4 vCPUs (AMD EPYC).", "Together these used 5.4 vCPU-minutes."]}}